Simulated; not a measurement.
{"formula": "FeGaIrO6", "space_group": "P-31c", "property": "effective masses", "method": {"name": "r²SCAN+U without spin–orbit coupling or phonons, as the bare bands' conductivity masses, averaged over each edge's carriers at 300 K", "program": "The DFT code and BoltzTraP2 26.3.1", "known_error": "We have no test on magnets, whose masses depend strongly on the functional and the U."}, "notes": ["A carrier's mass is the harmonic mean over directions.", "The distance to the next band is the least at one k-point, among the states within 0.1 eV of the edge.", "The masses are averaged over magnetic domains.", "Spin–orbit coupling on its heavy atoms can change the masses markedly.", "The moments are held in their order, which a real crystal may have lost at 300 K. Another order, even of nearly the same energy, can halve or double a heavy mass.", "These masses can depend strongly on the U, and with the same U two codes differed by a quarter in one of our tests. Real carriers in such a crystal may hop as small polarons, which are left out.", "The remaining notes are on the crystal's structure and ground state.", "A non-collinear magnetic order, of which none was calculated, may be lower.", "The ground state's band edges weren't searched for again with spin–orbit coupling, so its gap with that may be too wide. The ground state's two gaps alone don't show whether spin–orbit coupling has inverted the bands.", "With spin–orbit coupling a gap in r²SCAN+U is usually too narrow, unless the bands are inverted, so it needn't be nearer the real one than the gap without.", "The magnetic orders were compared without spin–orbit coupling, which is strong on Ir, and can change which is lowest.", "r²SCAN+U can choose the wrong magnetic order, or give one to a crystal that really has none."], "caution": "Some of these results are doubtful; see the notes after them.", "structure": {"cell": {"a": 4.989, "c": 8.651}, "sites": [["Fe", "2b", 0, 0, 0], ["Ga", "2c", "1/3", "2/3", 0.25], ["Ir", "2d", "2/3", "1/3", 0.25], ["O", "12i", 0.0059, 0.3459, 0.6292]], "relaxed_in": "r²SCAN+U (U = 2.5 eV on Fe)", "starting_structure": "a calculated one from the Alexandria database"}, "values": {"electron_mass_mₑ": 1.1, "electron_masses_by_direction_mₑ": {"in the ab plane": 0.87, "along c": 2.5}, "electron_density_of_states_mass_mₑ": 1.1, "effective_density_of_conduction_states_at_300_K_per_cm3": 2.9e+19, "distance_to_the_next_conduction_band_of_its_spin_eV": 0.11, "hole_mass_mₑ": 2.6, "hole_masses_by_direction_mₑ": {"in the ab plane": 2.7, "along c": 2.5}, "hole_density_of_states_mass_mₑ": 4.0, "effective_density_of_valence_states_at_300_K_per_cm3": 2e+20, "distance_to_the_next_valence_band_of_its_spin_eV": 0.0}, "ground_state": {"method": "r²SCAN+U", "program": "dft", "energy_above_hull_meV_per_atom": 88, "magnetic_order": "antiferromagnetic"}, "notes_on_the_results": {"notes": ["The gap of these bands, 0.27 eV, is well under HSE06's, 1.24, but HSE06 can overstate the gaps of such compounds, so either may be the nearer.", "The real crystal may be a metal, without these band edges.", "The magnetic cell is twice as large as the crystal's primitive cell. That folds the bands, so the next band can be the same one, brought from another wavevector.", "The remaining notes are on the crystal's structure and ground state.", "In its magnetic order, a distortion strains the crystal by up to 0.3% and shifts atoms by up to 0.02 Å, which is averaged out in the structure that is given.", "The crystal has moments on Ir, which has no U, and in our tests on such compounds so narrow a gap in r²SCAN+U was typically a seventh of HSE06's."]}, "run_times": {"this_property": ["r²SCAN+U single point with band energies, 6 runs (36 atoms, 108 k-points, spin-polarised): from 46 s (bands at 53 k-points) to 2.6 min (bands at 320 k-points) on 16 vCPUs (AMD EPYC), summing to 9.9 min.", "BoltzTraP2, band interpolation and Boltzmann transport (36 atoms, 18 bands, 598 irreducible k-points): 27 s on 4 vCPUs (AMD EPYC).", "Together these used 2.7 vCPU-hours."]}}